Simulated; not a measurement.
{"formula": "C8H16CuN8Ni", "space_group": "P-1", "property": "band gap", "method": {"name": "HSE06, without phonons or spin–orbit coupling", "program": "dft", "known_error": "In our tests on 44 magnetic insulators of 3d metals, HSE06 missed the measured gap, mostly an edge of absorption, by 0.7 eV on average, and was usually too wide."}, "notes": ["The least direct gap is taken within one spin.", "Excitations within a partly filled d shell can absorb light far below this gap.", "Coordinates of k are in the reciprocal axes of the conventional cell.", "The remaining notes are on the crystal's structure and ground state.", "r²SCAN+rVV10 can choose the wrong magnetic order, or give one to a crystal that really has none."], "caution": "The crystal's structure or ground state is in some doubt; see the notes after the results.", "values": {"band_gap_eV": 3.98, "gap_type": "between opposite spins", "valence_top_at": "zone-boundary point k = (0.5, −0.5, 0)", "conduction_bottom_at": "zone-boundary point k = (0, 0, 0.5)", "least_direct_gap_eV": 4.2, "least_direct_gap_at": "zone-boundary point k = (0, 0.5, 0)", "sizes_of_the_largest_moments_within_atomic_spheres_μB": {"Cu": 0.7}}, "structure": {"cell": {"a": 6.367, "b": 6.923, "c": 7.831, "alpha": 105.86, "beta": 91.54, "gamma": 107.15}, "sites": [["Cu", "1a", 0, 0, 0], ["Ni", "1h", 0.5, 0.5, 0.5], ["C", "2i", 0.2265, 0.0621, 0.7009], ["C", "2i", 0.2971, 0.2752, 0.8415], ["C", "2i", 0.2824, 0.5773, 0.4033], ["C", "2i", 0.4032, 0.247, 0.3226], ["N", "2i", 0.1132, 0.2819, 0.951], ["N", "2i", 0.1621, 0.898, 0.7937], ["N", "2i", 0.1444, 0.6174, 0.3324], ["N", "2i", 0.3412, 0.0918, 0.2037], ["H", "2i", 0.0103, 0.6997, 0.1232], ["H", "2i", 0.0805, 0.0489, 0.617], ["H", "2i", 0.0751, 0.7555, 0.7061], ["H", "2i", 0.1594, 0.4041, 0.0662], ["H", "2i", 0.3025, 0.8807, 0.844], ["H", "2i", 0.3365, 0.4028, 0.7784], ["H", "2i", 0.357, 0.042, 0.6169], ["H", "2i", 0.4436, 0.2923, 0.9275]], "relaxed_in": "r²SCAN+rVV10", "starting_structure": "a measured one from the Crystallography Open Database"}, "ground_state": {"method": "r²SCAN+rVV10", "program": "dft", "energy_above_hull_meV_per_atom": 163, "band_gap_eV": 1.79, "magnetic_order": "ferromagnetic", "kind_of_order_is_decided_in_this_method": false}, "notes_on_the_results": {"notes": ["The valence top is in the majority spin, and the conduction bottom in the other.", "The remaining notes are on the crystal's structure and ground state.", "Its volume ends 8% smaller than in the measured structure from which it began. The calculation leaves out thermal and zero-point expansion.", "The magnetic order is undecided, since the lowest states are too close to rank with confidence.", "The gap depends on the order: in r²SCAN+rVV10 and on the same k-points, another state, with opposed spins and no net moment, has a gap that is 0.06 eV wider."]}, "run_times": {"this_property": ["HSE06 single point with band energies (34 atoms, 36 k-points, bands at 6 k-points, spin-polarised): 74 s on 16 vCPUs (AMD EPYC)."]}}